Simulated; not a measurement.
{"formula": "Ca3CdCl8", "space_group": "R-3m", "property": "refractive index and optical absorption", "method": {"name": "r²SCAN+rVV10 by independent particles, moved to HSE06's gap, without excitons, local fields, phonons or spin–orbit coupling", "program": "dft", "known_error": "In our tests on 54 crystals with direct gaps over 1.2 eV, it missed the refractive index measured below the gap by 3% on average, while Abbe numbers were about a quarter too high, and absorption near the edge was often only half the measured."}, "notes": ["Local fields would lower the index and the absorption most for light polarised perpendicular to its layers. In our tests on four layered semiconductors, that index less the one within the layers was 0.2 to 0.6 too high, so a large birefringence may be half the real one, and a small one many times too small or of the wrong sign.", "The onsets rest on HSE06's gap, which is too narrow in such halides, and leave out excitons, which lower a real edge and so take back part of that error. In our tests on five, that gap lay from 1.5 eV under the measured edge of absorption to 0.3 above it.", "The remaining notes are on the crystal's structure and ground state.", "The gap of a halide in r²SCAN+rVV10 is typically 25 to 35% too narrow, by our tests."], "values": {"refractive_index_at_long_wavelengths": 1.71, "electronic_permittivity": 2.94, "refractive_index_at_589_nm": 1.74, "refractive_index_at_589_nm_by_polarisation": {"across c": 1.75, "along c": 1.71}, "birefringence_at_long_wavelengths": 0.04, "birefringence_at_589_nm": 0.042, "abbe_number": 43, "onset_of_direct_absorption_at_1_per_μm_eV": 5.49, "onset_above_band_gap_eV": 0.28, "onset_of_direct_absorption_at_10_per_μm_eV": 6.58, "direct_absorption_at_589_nm_per_μm": 0, "efficiency_of_an_ideal_solar_cell_0.5_μm_thick_by_direct_absorption_percent": 0.0}, "structure": {"cell": {"a": 8.059, "c": 17.075}, "sites": [["Ca", "9d", 0.5, 0, 0.5], ["Cd", "3b", 0, 0, 0.5], ["Cl", "6c", 0, 0, 0.2483], ["Cl", "18h", 0.1617, 0.8383, 0.5823]], "relaxed_in": "r²SCAN+rVV10", "starting_structure": "a calculated one from the Alexandria database"}, "ground_state": {"method": "r²SCAN+rVV10", "program": "dft", "energy_above_hull_meV_per_atom": 31, "magnetic_order": "none"}, "notes_on_the_results": {"notes": ["Every transition is moved up by 0.87 eV, which makes the least direct gap 5.21 eV, as in HSE06. That is also its band gap.", "The transition across r²SCAN+rVV10's least direct gap, at Γ, is weak: its Kane energy 2|p|²/m is 0.86 eV, as a mean over polarisations (0.00 across c and 2.6 along c). The first transition at that point whose mean Kane energy is 1 eV or more lies 0.49 eV higher.", "Some polarisation reaches 1 per μm at 5.24 eV, and at 5.71 eV all of them do, a spread of 0.47 eV. By axis, it is first reached at 5.71 eV across c and 5.24 eV along c.", "Up to 12 eV, the mean ε₂, smoothed by 0.1 eV, has peaks of 4.1 at 8.4 eV and 5.5 at 9.9 eV."]}, "run_times": {"this_property": ["HSE06 single point with band energies (12 atoms, 3×3×3 k-mesh, bands at 3 k-points): 22 s on 16 vCPUs (Intel Xeon).", "r²SCAN+rVV10 single point with independent-particle optics (12 atoms, 4×4×4 k-mesh, 126 bands, k·p interpolation between the k-points): 56 s on 4 vCPUs (Intel Xeon).", "r²SCAN+rVV10 single point with independent-particle optics (12 atoms, 4×4×4 k-mesh, 1 k-point for the optics, 44 empty bands): 15 s on 4 vCPUs (AMD EPYC).", "Together these used 11 vCPU-minutes."]}}